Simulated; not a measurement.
{"formula": "ZrPdSb2", "space_group": "P4/nmm", "property": "band gap", "method": {"name": "HSE06, without phonons or spin–orbit coupling, but for the values that name the coupling", "program": "dft", "known_error": "In our tests HSE06 closed several narrow gaps, of up to 0.3 eV, and an optical one of 0.75 eV. A zero can also be false where the real crystal has a lower symmetry."}, "structure": {"origin_choice": 2, "cell": {"a": 4.248, "c": 9.418}, "sites": [["Zr", "2c", 0.25, 0.25, 0.2607], ["Pd", "2a", 0.75, 0.25, 0], ["Sb", "2b", 0.75, 0.25, 0.5], ["Sb", "2c", 0.25, 0.25, 0.8241]], "relaxed_in": "r²SCAN", "starting_structure": "a calculated one from the Open Quantum Materials Database"}, "values": {"band_gap_eV": 0.0, "band_gap_with_spin_orbit_eV": 0.0}, "ground_state": {"method": "r²SCAN", "program": "dft", "energy_above_hull_meV_per_atom": 103, "band_gap_eV": 0.0, "band_gap_with_spin_orbit_eV": 0.0, "magnetic_order": "none"}, "notes_on_the_results": {"notes": ["When HSE06 is made self-consistent with spin–orbit coupling, there is still no gap."]}, "run_times": {"this_property": ["HSE06 single point with band energies (8 atoms, 147 k-points, bands at 10 k-points): 19 s on 16 vCPUs (AMD EPYC).", "r²SCAN+SOC single point with band energies (8 atoms, 192 k-points, with a search for the band edges over many further k-points): 10 s on 16 vCPUs (Intel Xeon).", "HSE06+SOC single point with band energies (8 atoms, 147 k-points, bands at 2 k-points): 4.6 min on 32 vCPUs (Intel Xeon).", "Together these used 2.6 vCPU-hours."]}}